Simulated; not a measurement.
{"formula": "CuCl", "space_group": "F-43m", "property": "the elastic constants, and the bulk, shear and Young's moduli", "method": {"name": "small strains, starting from the crystal as relaxed in optB86b-vdW", "program": "VASP 6.6.1", "run_in": "optB86b-vdW", "as_run": ["VASP strained the relaxed crystal, in optB86b-vdW."], "in_general": "The cell is strained slightly along each independent direction, its atoms are relaxed, and the elastic constants are read from the stresses, in the ground state's own method and magnetic order. The moduli are Hill's means for a dense polycrystal at 0 K. They say how a perfect crystal gives at first, and nothing of when it yields or breaks. Our DFT code, VASP or ABINIT gives the forces and stresses, and our own scripts fit the constants to them. Outside our DFT code they also relax the atoms, and they correct VASP's stress for its cutoff."}, "notes": ["VASP strained the relaxed crystal, in optB86b-vdW."], "values": {"bulk_modulus_in_GPa": 55, "shear_modulus_in_GPa": 7, "Young's_modulus_in_GPa": 21}, "structure": {"cell": {"a": 5.368}, "sites": [["Cu", "4a", 0, 0, 0], ["Cl", "4c", 0.25, 0.25, 0.25]], "relaxed_in": "optB86b-vdW", "starting_structure": "a measured one from the Crystallography Open Database"}, "notes_on_the_results": {"notes": ["Elastic constants in GPa (atoms relaxed under strains of about 1%): C₁₁ = 61.9, C₁₂ = 52.3, C₄₄ = 10.0.", "A polycrystal, by Hill's mean: bulk modulus 55.5 GPa, shear modulus 7.4 GPa, Young's modulus 21.4 GPa, Poisson's ratio 0.44."]}, "run_times": {"this_calculation": ["The learned potential PET-OMat, finite-difference Hessian to precondition DFT's relaxation, 3 runs (2 atoms): 2 to 15 s each on 4 vCPUs (AMD EPYC), summing to 31 s.", "VASP, optB86b-vdW relaxation in a fixed cell for the elastic constants, 3 runs (2 atoms, 11×11×11 k-mesh): from 14 s (1 step) to 43 s (2 steps) on 16 vCPUs (AMD EPYC), summing to 95 s.", "Together these used 27 vCPU-minutes."]}}